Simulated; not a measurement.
{"formula": "Gd2Au2Sn", "space_group": "P4/mbm", "property": "surface energy and work function", "of": {"face": "(1 0 0)", "terminations": ["Sn, with Au at 0.99 Å beneath it as cut", "Au, with Gd at 0.38 Å beneath it as cut"]}, "method": {"name": "r²SCAN on a slab", "program": "dft", "known_error": "In our r²SCAN tests on four faces of Fe and Ni, work functions were 0.25 to 1.0 eV too low, and Fe's mean surface energy matched measurement; other magnets' are untested."}, "notes": ["The slab was started in the crystal's magnetic order, and no other was tried at the face.", "The surface stress is rough: in our test on one face of a metal, it went from 0.8 to 1.9 N/m with the mesh and the thickness.", "The moments are sizes, for each element's outermost atoms, however deep those lie. Each is within a sphere whose radius is about 0.4 of its atom's shortest bond, so a change in that bond at the face changes the value by that alone.", "The cut breaks 13.2 Gd–Au (3.06 Å), 13.2 Gd–Sn (3.51 Å), 6.6 Au–Sn (3.11 Å) and 3.3 Au–Au (2.83 Å) bonds per nm², for the two new faces together.", "The slab's two sides differ, so its energy and stress are their means, and any pair of numbers is in the order of the terminations.", "The slab is bare and stoichiometric. A learned potential (PET-OMat, with Tb for Gd) chose its cut and starting positions, from which r²SCAN relaxed it, with its middle held. A reconstruction may have been missed, and no other thickness was tried.", "The values leave out spin–orbit coupling.", "The remaining notes are on the crystal's structure and ground state.", "r²SCAN can choose the wrong magnetic order in a metal."], "caution": "The crystal's structure or ground state is in some doubt; see the notes after the results.", "structure": {"cell": {"a": 7.917, "c": 3.83}, "sites": [["Gd", "4g", 0.1717, 0.6717, 0], ["Au", "4h", 0.3736, 0.8736, 0.5], ["Sn", "2b", 0, 0, 0.5]], "relaxed_in": "r²SCAN", "starting_structure": "a calculated one from the Materials Project", "slab": {"atoms": 40, "thickness_A": 15.8, "surface_cell": {"a": 7.66, "b": 8.79, "gamma": 115.8}}}, "values": {"mean_surface_energy_J_per_m2": 1.06, "work_function_eV": [4.48, 3.8], "mean_tensile_surface_stress_averaged_over_directions_N_per_m": 1.8, "outer_atoms_move_out_from_slab_middle_A": [{"Sn": -0.25}, {"Au": 0.23}], "moment_within_spheres_of_topmost_atoms_μB": [{"Gd": 7.14}, {"Gd": 7.13}], "their_moment_within_spheres_in_the_crystal_μB": [{"Gd": 7.09}, {"Gd": 7.09}]}, "ground_state": {"method": "r²SCAN", "program": "dft", "energy_above_hull_meV_per_atom": 35, "magnetic_order": "antiferromagnetic"}, "notes_on_the_results": {"notes": ["Another cut of this face gives 1.04 J/m².", "The remaining notes are on the crystal's structure and ground state.", "In its magnetic order, a distortion shifts atoms by up to 0.01 Å, which is averaged out in the structure that is given."]}, "run_times": {"this_property": ["The learned potential PET-OMat, first guess at the structure, which DFT may not use (20 atoms): 14 s on 4 vCPUs (AMD EPYC).", "The learned potential PET-OMat, screening and relaxations of candidate slabs, 3 runs (at most 96 atoms): from 1.8 min (1 face) to 4.3 min (8 faces) on 16 vCPUs (AMD EPYC), summing to 8.1 min.", "r²SCAN relaxation in a fixed cell, 5 runs (spin-polarised, cell with vacuum): from 5.5 min (40 atoms, 20 k-points, 6 steps) to 21 min (80 atoms, 15 k-points, 6 steps) on 16 vCPUs (Intel Xeon), summing to 56 min.", "r²SCAN relaxation in a fixed cell (80 atoms, 10 k-points, spin-polarised, cell with vacuum, 5 steps): 18 min on 32 vCPUs (Intel Xeon).", "r²SCAN single point, 10 runs (spin-polarised): from 2.8 min (20 atoms, 576 k-points) to 14 min (40 atoms, 252 k-points) on 16 vCPUs, summing to 80 min.", "r²SCAN single point (80 atoms, 24 k-points, spin-polarised, cell with vacuum): 15 min on 32 vCPUs (Intel Xeon).", "Together these used 56 vCPU-hours.", "These runs were for 6 cuts of its faces together."]}}